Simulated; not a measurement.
{"property": "adsorption energy", "adsorbate": "GaMe3", "adsorbate_name": "trimethylgallium", "adsorbate_formula": "C3H9Ga", "surface": "bare Au(111)", "series": ["Adsorption of the compounds MMe3 on bare Au(111), changing the central atom M", "Adsorption of GaMe3 on the close-packed faces of bare metals, changing the metal"], "definition": "The energy of the slab with one adsorbate, less those of the relaxed clean slab and the free adsorbate, so that a negative one means binding. It has no zero-point, thermal or spin–orbit term.", "method": "Plane-wave PAW DFT, with a dipole correction and Gaussian smearing of 0.2 eV, extrapolated to none. r²SCAN+rVV10 relaxed the slabs at a cutoff of 570 eV with a shifted 2×2 mesh, and their energies are single points with a shifted 4×4 mesh. rev-vdW-DF2 and vdW-DF2 each relaxed the lowest structure and its references again, with no search of its own (so a looser form may be lower in it) and with the slab scaled to its own lattice, at 510 eV (570 for vdW-DF2). The free adsorbate is in a box, at Γ with 0.01 eV of smearing, relaxed from a conformer that the learned potential OrbMol chose. The DFT code's cutoffs are the middle of a smooth edge, and its single points have its search for lower electronic states. The slab's runs have no spin.", "slab": "The slab was cut from the bulk crystal, with 4 atomic layers. The lowest 2 are held at the bulk's places. Its cell has 64 Au, and one adsorbate on one side, which is 0.86 per nm².", "search": "The learned potential PET-MAD with D3 and another learned potential proposed poses from 240 starts and 48 further moves. DFT took a few steps in 10 trials, and went on to relax 5. The search was for the whole molecule, and didn't look for its reactions, whose products may lie much lower. Starts were put in contact, so a barrier may lie between the gas and a structure here.", "known_errors": "Against 16 measured energies of NH₃ and small organic molecules on Cu, Ag, Au and Pt, r²SCAN+rVV10 failed our check. It missed them by 0.22 eV on average (31% of their mean), always binding too strongly, and changes between like cases by 0.22 eV (42%). The other methods' errors in the energies were 11% in rev-vdW-DF2, 34% in vdW-DF2 and 55% in RPBE (4 cases). None of those adsorbates had Ga. Against the RPA on its own structures, on Cu, Ru, Mo and TiN, r²SCAN+rVV10 bound molecules more strongly by 0.42 eV on average (44%, in 38 cases), and atoms and radicals by 0.45 eV (12%, in 17). rev-vdW-DF2 did so by 21% and 13%. In 70 random cases, two searches that were at least as thorough as this one differed by over 0.05 eV in five (by up to 1.2 eV, or about 50%), and in a sixth only one of them found a minimum with the molecule whole. So a lower structure is missed in a few per cent or more. In 25 cases, 1.3 to 2 times the area moved the energy by 0.02 eV on average (1%), and 0.19 at most. On ten metallic faces two more held layers moved CO's and O's energies by 0.06 eV on average (2%), and by 0.13 at most.", "notes": ["The slab lacks the real face's herringbone reconstruction."], "doubts": ["Some of these results are doubtful; see the notes after them."], "adsorption_energy_eV": {"r²SCAN+rVV10": -0.83, "rev-vdW-DF2": -0.56, "vdW-DF2": -0.5}, "agreement": "The 3 functionals agree on the sign. They span 0.33 eV, or 40% of r²SCAN+rVV10's value.", "lower_product_from_another_start": {"about": "So in r²SCAN+rVV10 the whole adsorbate is at best metastable. The barrier to this wasn't calculated and may be high, and other products may lie lower.", "binding": "It is split into C2H6Ga (bonded to the surface's Au) and CH3 (bonded to the surface's Au). Within the adsorbate 1 Ga–C bond opened.", "energy_from_the_same_zero_eV": {"r²SCAN+rVV10": -0.89, "rev-vdW-DF2": -0.67, "vdW-DF2": -0.78}}, "log10_of_the_desorption_rate_per_s": {"about": "Only an estimate, which takes the binding energy for the barrier. Its prefactor of 1e16 per second is assumed, and could be off by two or three powers of ten. Each 0.1 eV of error in the energy is about another, and r²SCAN+rVV10 mostly binds too strongly, so the true rate is probably higher, and may lie outside the range. A reaction may come first.", "150 °C": {"r²SCAN+rVV10": 6, "range_over_the_functionals": [6, 10]}, "300 °C": {"r²SCAN+rVV10": 9, "range_over_the_functionals": [9, 12]}}, "in_r²SCAN+rVV10": {"geometry": {"about": "A bond here is a distance within 0.4 Å of the sum of two covalent radii, or 0.3 Å with H, and a partial one within about 0.7 Å.", "binding": "Its Ga is near enough to the surface's Au for a long or partial bond.", "bonds_to_the_surface": {"adsorbate Ga (which had bonds to 3 C) to surface Au": {"ang": [3.04], "bond_index_ICOBI": [0.15]}}, "height_of_its_lowest_Ga_over_the_outermost_Au_ang": 2.6, "its_most_changed_bonds_free_and_adsorbed_ang": {"Ga–C": [[1.96, 1.989], [1.96, 1.987], [1.96, 1.987]]}, "angles_free_and_adsorbed_deg": {"at its bonded Ga": [[119.9, 120.0, 120.1], [114.9, 115.0, 115.3]]}, "largest_move_in_the_slab_but_for_H_ang": {"Au": 0.03}, "shortest_distance_to_its_periodic_images_ang": 6.4}, "parts_of_the_energy_eV": {"straining_the_slab": 0.01, "straining_the_adsorbate": 0.27, "between_its_periodic_images_without_the_slab": 0.0, "joining_the_two_in_those_shapes": -1.11}, "rVV10's_term_within_the_whole_eV": -0.52, "bader_charges_e": {"net_on_the_adsorbate's_atoms": 0.01, "at_its_closest_bonds_before_and_after": {"adsorbate Ga (which had bonds to 3 C)": [1.31, 1.25], "surface Au": [-0.03, -0.03]}}, "dipole_of_the_free_adsorbate_debye": 0.0, "work_function_clean_and_covered_eV": [5.26, 5.03], "d_band_centre_of_the_clean_site_from_the_fermi_level_eV": {"Au": -3.66}, "structure": {"about": "In Å, from the slab's nearest atom, with z along the outward normal.", "cell_ang": [[11.597, 0.0, 0.0], [-5.799, 10.044, 0.0], [0.0, 0.0, 28.0]], "adsorbate": ["Ga -0.07 1.69 2.59", "C -0.10 -0.25 3.04", "H -0.10 -0.23 4.14", "H 0.78 -0.82 2.73", "H -1.00 -0.78 2.73", "C -1.74 2.68 3.03", "H -2.67 2.20 2.72", "H -1.75 3.73 2.73", "H -1.71 2.66 4.13", "C 1.62 2.64 3.04", "H 1.59 2.63 4.13", "H 2.53 2.13 2.73", "H 1.66 3.68 2.72"], "nearest_atoms_of_the_slab": ["Au 0.00 0.00 0.00", "Au 1.45 2.51 0.00", "Au -1.45 2.51 0.01", "Au -4.36 2.51 -0.01", "Au -2.91 5.03 -0.01", "Au -1.45 -2.52 -0.01", "Au 2.90 5.03 -0.01", "Au 1.45 -2.52 -0.01", "Au 4.35 2.51 -0.01", "Au -2.92 -0.01 -0.02", "Au 0.00 5.04 -0.02", "Au 2.91 -0.01 -0.02"]}}, "as_the_other_functionals_relaxed_it": {"rev-vdW-DF2": {"lattice_longer_by_percent": 0.8, "distance_from_its_Ga_to_Au_ang": 3.14}, "vdW-DF2": {"lattice_longer_by_percent": 6.2, "binding": "No atom of it is within bonding distance of the surface, and it has no ordinary hydrogen bond.", "distance_from_its_Ga_to_Au_ang": 3.36}}, "orbital_levels_from_the_vacuum_eV": {"about": "An empty level within 1.2 eV of the vacuum is left out.", "r²SCAN+rVV10": {"free_adsorbate": {"highest_filled": -6.41}}}, "notes_on_the_results": {"doubts": ["In vdW-DF2 the lower product moved an atom of the slab by 3.0 Å, against 0.3 in r²SCAN+rVV10, and opened 14 bonds in all, against 1, so that value may be for another structure."]}, "runs_below": "They are those on the slab with its adsorbate, and any that ran out of memory. The references' had like inputs, and are left out with their warnings. The first steps were stopped after six on purpose, which the DFT code can call a failure.", "run_times": ["relaxations with a learned potential, and not DFT (77 atoms): 39 s on one shared H100.", "search for poses with the learned potential PET-MAD-S 1.6.0 and D3 (77 atoms): 692 s on 16 vCPUs (Intel Xeon).", "r²SCAN+rVV10 first steps from several poses in the DFT code, 3 runs (77 atoms): 607 to 2,383 s each on 8 vCPUs (AMD EPYC, Intel Xeon).", "r²SCAN+rVV10 relaxation, 5 runs (77 atoms): 120 to 2,419 s each on 8 vCPUs (AMD EPYC, Intel Xeon).", "r²SCAN+rVV10 single point, 2 runs (77 atoms): 464 to 880 s each on 16 vCPUs (Intel Xeon).", "rev-vdW-DF2 relaxation, 2 runs (77 atoms): 403 to 887 s each on 8 vCPUs (Intel Xeon).", "rev-vdW-DF2 single point, 2 runs (77 atoms): 165 to 219 s each on 16 vCPUs (AMD EPYC, Intel Xeon).", "vdW-DF2 relaxation, 2 runs (77 atoms): 713 to 792 s each on 8 vCPUs (AMD EPYC, Intel Xeon).", "vdW-DF2 single point, 2 runs (77 atoms): 186 to 386 s each on 16 vCPUs (AMD EPYC, Intel Xeon)."]}